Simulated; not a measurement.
{"material": "amorphous MgSrO₂ on GaN", "family": "amorphous insulators on GaN and silicon carbide", "design": {"channel": "GaN", "host": "Sr", "guest": "Mg", "share": 0.5, "nitrogen": 0}, "what": "one periodic stack of amorphous MgSrO₂ and GaN(0001), with two interfaces", "formula": "Ga120Mg30Sr30H18N120O69", "method": "Quenched from the melt with the learned potential PET-MAD, and partly relaxed in r²SCAN with the channel's inner planes held. The barriers use this stack's line-up, HSE06 edges for the channel, and dielectric-dependent PBE0 edges for the vibrating glass. The channel is two mirrored halves, whose backs are capped with hydrogen and face each other across a gap.", "check_against_measurements": {"summary": "Barriers for holes were compared with 18 photoemission values from three groups, mostly of simple oxides on GaN. A change of insulator within one group's values was 0.63 eV off, against 1.03 eV for predicting no change, but among the metal oxides alone it was hardly better than predicting no change. Barriers for electrons failed the same check (1.6 eV off, no better than no change), and oxynitrides, the interface's own dipole and the other properties are unchecked.", "properties": {"barrier for holes": {"bar": "missed, with an error in a change of 0.63 eV, where 0.5 was allowed and predicting no change gives 1.03", "least_change_taken_as_resolved": "0.65 eV"}}, "failed": {"barrier for electrons": "an error in a change of 1.63 eV, against a bar of 0.50 and 1.60 for predicting no change"}}, "known_limit": "Against 12 measured cases on GaN and SiC, ten of this method's conduction edges were within about 0.8 eV, as often high as low. MgO's was about 3 eV too low, and that of an oxide of Al and Ti 1.5 eV too high. So a change in the barrier for electrons between insulators was no better than predicting none.", "caveats": ["By our own rule, a cell is partly crystallised if its cations' strongest Bragg peak is over half a perfect crystal's. Glassy ones have 0.15 to 0.4 of it, and some lie between.", "The hybrid's gaps of these glasses can miss those of real films by about 2 eV either way. Silica's is 9.9 eV against a measured 8.9 (Afanas'ev and Stesmans, 2000), and MgO's barriers on GaN are 2.3 eV for holes and 0.1 for electrons, against a measured 1.2 and 2.8 (Supardan and colleagues, 2019)."], "against_photoemission": "This very pair wasn't compared. In the check's MgO on GaN, the insulator's conduction edge over the channel's valence edge is 2.91 eV below one group's measured value, and the barrier for holes is 1.12 eV above one group's measured value. This design may miss by another amount.", "quench_ps": 13.8, "partly_crystallised": false, "strongest_bragg_peak_of_the_cations": 0.184, "barriers_ev": {"electrons": 0.346, "holes": 1.421}, "r2scan_gap_at_one_k_point_ev": 2.28, "largest_force_left_ev_angstrom": 0.818, "structure_from_learned_potential": {"lattice_angstrom": [[9.567, 5.524, 0.0], [-9.567, 5.524, 0.0], [0.0, 0.0, 50.271]], "sites_fractional": [["Ga", 0.0025, 0.4966, 0.5602], ["Ga", 0.168, 0.8349, 0.5566], ["Ga", 0.0021, 0.0037, 0.5575], ["Ga", 0.171, 0.3291, 0.5597], ["Ga", 0.331, 0.666, 0.5579], ["Ga", 0.3368, 0.1675, 0.5607], ["Ga", 0.5003, 0.5001, 0.5605], ["Ga", 0.6631, 0.8325, 0.5581], ["Ga", 0.503, 0.0033, 0.5608], ["Ga", 0.6719, 0.3417, 0.5596], ["Ga", 0.8365, 0.6734, 0.5579], ["Ga", 0.8309, 0.166, 0.5461], ["N", 0.1641, 0.6635, 0.5453], ["N", 0.3386, 0.0038, 0.5457], ["N", 0.1707, 0.1667, 0.5452], ["N", 0.3342, 0.4986, 0.5461], ["N", 0.4983, 0.8355, 0.5457], ["N", 0.5016, 0.3352, 0.5467], ["N", 0.6644, 0.6652, 0.5455], ["N", 0.8316, 0.9979, 0.5442], ["N", 0.6659, 0.1718, 0.5451], ["N", 0.8404, 0.5051, 0.5461], ["N", 0.0009, 0.8373, 0.5443], ["N", 0.0036, 0.3318, 0.5452], ["Ga", 0.1664, 0.6663, 0.5067], ["Ga", 0.3342, 0.0013, 0.5072], ["Ga", 0.1681, 0.167, 0.5069], ["Ga", 0.3345, 0.5, 0.5072], ["Ga", 0.4994, 0.8339, 0.507], ["Ga", 0.4993, 0.3337, 0.5076], ["Ga", 0.6656, 0.6652, 0.5069], ["Ga", 0.8333, 0.9958, 0.505], ["Ga", 0.6617, 0.1671, 0.5056], ["Ga", 0.8347, 0.5009, 0.5072], ["Ga", 0.0, 0.8333, 0.5062], ["Ga", 0.005, 0.3376, 0.5056], ["N", 0.0, 0.5, 0.4937], ["N", 0.1667, 0.8333, 0.4937], ["N", 0.0, 0.0, 0.4937], ["N", 0.1667, 0.3333, 0.4937], ["N", 0.3333, 0.6667, 0.4937], ["N", 0.3333, 0.1667, 0.4937], ["N", 0.5, 0.5, 0.4937], ["N", 0.6667, 0.8333, 0.4937], ["N", 0.5, 0.0, 0.4937], ["N", 0.6667, 0.3333, 0.4937], ["N", 0.8333, 0.6667, 0.4937], ["N", 0.8333, 0.1667, 0.4937], ["Ga", 0.0, 0.5, 0.4548], ["Ga", 0.1667, 0.8333, 0.4548], ["Ga", 0.0, 0.0, 0.4548], ["Ga", 0.1667, 0.3333, 0.4548], ["Ga", 0.3333, 0.6667, 0.4548], ["Ga", 0.3333, 0.1667, 0.4548], ["Ga", 0.5, 0.5, 0.4548], ["Ga", 0.6667, 0.8333, 0.4548], ["Ga", 0.5, 0.0, 0.4548], ["Ga", 0.6667, 0.3333, 0.4548], ["Ga", 0.8333, 0.6667, 0.4548], ["Ga", 0.8333, 0.1667, 0.4548], ["N", 0.1667, 0.6667, 0.4421], ["N", 0.3333, 1.0, 0.4421], ["N", 0.1667, 0.1667, 0.4421], ["N", 0.3333, 0.5, 0.4421], ["N", 0.5, 0.8333, 0.4421], ["N", 0.5, 0.3333, 0.4421], ["N", 0.6667, 0.6667, 0.4421], ["N", 0.8333, 1.0, 0.4421], ["N", 0.6667, 0.1667, 0.4421], ["N", 0.8333, 0.5, 0.4421], ["N", 0.0, 0.8333, 0.4421], ["N", 1.0, 0.3333, 0.4421], ["Ga", 0.1667, 0.6667, 0.4031], ["Ga", 0.3333, 1.0, 0.4031], ["Ga", 0.1667, 0.1667, 0.4031], ["Ga", 0.3333, 0.5, 0.4031], ["Ga", 0.5, 0.8333, 0.4031], ["Ga", 0.5, 0.3333, 0.4031], ["Ga", 0.6667, 0.6667, 0.4031], ["Ga", 0.8333, 1.0, 0.4031], ["Ga", 0.6667, 0.1667, 0.4031], ["Ga", 0.8333, 0.5, 0.4031], ["Ga", 0.0, 0.8333, 0.4031], ["Ga", 1.0, 0.3333, 0.4031], ["N", 0.0, 0.5, 0.3904], ["N", 0.1667, 0.8333, 0.3904], ["N", 0.0, 0.0, 0.3904], ["N", 0.1667, 0.3333, 0.3904], ["N", 0.3333, 0.6667, 0.3904], ["N", 0.3333, 0.1667, 0.3904], ["N", 0.5, 0.5, 0.3904], ["N", 0.6667, 0.8333, 0.3904], ["N", 0.5, 0.0, 0.3904], ["N", 0.6667, 0.3333, 0.3904], ["N", 0.8333, 0.6667, 0.3904], ["N", 0.8333, 0.1667, 0.3904], ["Ga", 0.0, 0.5, 0.3515], ["Ga", 0.1667, 0.8333, 0.3515], ["Ga", 0.0, 0.0, 0.3515], ["Ga", 0.1667, 0.3333, 0.3515], ["Ga", 0.3333, 0.6667, 0.3515], ["Ga", 0.3333, 0.1667, 0.3515], ["Ga", 0.5, 0.5, 0.3515], ["Ga", 0.6667, 0.8333, 0.3515], ["Ga", 0.5, 0.0, 0.3515], ["Ga", 0.6667, 0.3333, 0.3515], ["Ga", 0.8333, 0.6667, 0.3515], ["Ga", 0.8333, 0.1667, 0.3515], ["N", 0.1667, 0.6667, 0.3387], ["N", 0.3333, 1.0, 0.3387], ["N", 0.1667, 0.1667, 0.3387], ["N", 0.3333, 0.5, 0.3387], ["N", 0.5, 0.8333, 0.3387], ["N", 0.5, 0.3333, 0.3387], ["N", 0.6667, 0.6667, 0.3387], ["N", 0.8333, 1.0, 0.3387], ["N", 0.6667, 0.1667, 0.3387], ["N", 0.8333, 0.5, 0.3387], ["N", 0.0, 0.8333, 0.3387], ["N", 1.0, 0.3333, 0.3387], ["H", 0.3333, 1.0, 0.3185], ["H", 0.1667, 0.1667, 0.3185], ["H", 0.3333, 0.5, 0.3185], ["H", 0.5, 0.8333, 0.3185], ["H", 0.6667, 0.6667, 0.3185], ["H", 0.6667, 0.1667, 0.3185], ["H", 0.8333, 0.5, 0.3185], ["H", 0.0, 0.8333, 0.3185], ["H", 1.0, 0.3333, 0.3185], ["Ga", 0.9897, 0.4915, 0.9984], ["Ga", 0.1571, 0.8249, 0.9982], ["Ga", 0.998, 0.9978, 0.0012], ["Ga", 0.1628, 0.3276, 0.9987], ["Ga", 0.3319, 0.6754, 0.9975], ["Ga", 0.3269, 0.1635, 0.9984], ["Ga", 0.4992, 0.5043, 0.9958], ["Ga", 0.6728, 0.8557, 0.0011], ["Ga", 0.4948, 0.9975, 0.0076], ["Ga", 0.6604, 0.3308, 0.9984], ["Ga", 0.8323, 0.6693, 0.0013], ["Ga", 0.8169, 0.1482, 0.0031], ["N", 0.1602, 0.6611, 0.012], ["N", 0.3258, 0.9943, 0.0123], ["N", 0.1647, 0.1654, 0.0133], ["N", 0.331, 0.5036, 0.0099], ["N", 0.498, 0.8325, 0.0139], ["N", 0.4944, 0.3342, 0.0112], ["N", 0.6623, 0.6755, 0.0108], ["N", 0.8389, 0.9995, 0.0167], ["N", 0.6602, 0.1672, 0.014], ["N", 0.8262, 0.4959, 0.0129], ["N", 0.0002, 0.8328, 0.0138], ["N", 0.9897, 0.3229, 0.0114], ["Ga", 0.1657, 0.6659, 0.0507], ["Ga", 0.3296, 0.9993, 0.052], ["Ga", 0.1664, 0.1669, 0.0515], ["Ga", 0.3337, 0.5006, 0.0499], ["Ga", 0.4994, 0.8307, 0.0528], ["Ga", 0.4992, 0.334, 0.0504], ["Ga", 0.6655, 0.6671, 0.0506], ["Ga", 0.8346, 0.9995, 0.0538], ["Ga", 0.6676, 0.1693, 0.053], ["Ga", 0.8329, 0.4992, 0.0513], ["Ga", 0.0003, 0.8334, 0.0519], ["Ga", 0.9999, 0.3328, 0.0509], ["N", 0.0, 0.5, 0.0644], ["N", 0.1667, 0.8333, 0.0644], ["N", 0.0, 0.0, 0.0644], ["N", 0.1667, 0.3333, 0.0644], ["N", 0.3333, 0.6667, 0.0644], ["N", 0.3333, 0.1667, 0.0644], ["N", 0.5, 0.5, 0.0644], ["N", 0.6667, 0.8333, 0.0644], ["N", 0.5, 0.0, 0.0644], ["N", 0.6667, 0.3333, 0.0644], ["N", 0.8333, 0.6667, 0.0644], ["N", 0.8333, 0.1667, 0.0644], ["Ga", 0.0, 0.5, 0.1033], ["Ga", 0.1667, 0.8333, 0.1033], ["Ga", 0.0, 0.0, 0.1033], ["Ga", 0.1667, 0.3333, 0.1033], ["Ga", 0.3333, 0.6667, 0.1033], ["Ga", 0.3333, 0.1667, 0.1033], ["Ga", 0.5, 0.5, 0.1033], ["Ga", 0.6667, 0.8333, 0.1033], ["Ga", 0.5, 0.0, 0.1033], ["Ga", 0.6667, 0.3333, 0.1033], ["Ga", 0.8333, 0.6667, 0.1033], ["Ga", 0.8333, 0.1667, 0.1033], ["N", 0.1667, 0.6667, 0.1161], ["N", 0.3333, 1.0, 0.1161], ["N", 0.1667, 0.1667, 0.1161], ["N", 0.3333, 0.5, 0.1161], ["N", 0.5, 0.8333, 0.1161], ["N", 0.5, 0.3333, 0.1161], ["N", 0.6667, 0.6667, 0.1161], ["N", 0.8333, 1.0, 0.1161], ["N", 0.6667, 0.1667, 0.1161], ["N", 0.8333, 0.5, 0.1161], ["N", 0.0, 0.8333, 0.1161], ["N", 1.0, 0.3333, 0.1161], ["Ga", 0.1667, 0.6667, 0.155], ["Ga", 0.3333, 1.0, 0.155], ["Ga", 0.1667, 0.1667, 0.155], ["Ga", 0.3333, 0.5, 0.155], ["Ga", 0.5, 0.8333, 0.155], ["Ga", 0.5, 0.3333, 0.155], ["Ga", 0.6667, 0.6667, 0.155], ["Ga", 0.8333, 1.0, 0.155], ["Ga", 0.6667, 0.1667, 0.155], ["Ga", 0.8333, 0.5, 0.155], ["Ga", 0.0, 0.8333, 0.155], ["Ga", 1.0, 0.3333, 0.155], ["N", 0.0, 0.5, 0.1677], ["N", 0.1667, 0.8333, 0.1677], ["N", 0.0, 0.0, 0.1677], ["N", 0.1667, 0.3333, 0.1677], ["N", 0.3333, 0.6667, 0.1677], ["N", 0.3333, 0.1667, 0.1677], ["N", 0.5, 0.5, 0.1677], ["N", 0.6667, 0.8333, 0.1677], ["N", 0.5, 0.0, 0.1677], ["N", 0.6667, 0.3333, 0.1677], ["N", 0.8333, 0.6667, 0.1677], ["N", 0.8333, 0.1667, 0.1677], ["Ga", 0.0, 0.5, 0.2067], ["Ga", 0.1667, 0.8333, 0.2067], ["Ga", 0.0, 0.0, 0.2067], ["Ga", 0.1667, 0.3333, 0.2067], ["Ga", 0.3333, 0.6667, 0.2067], ["Ga", 0.3333, 0.1667, 0.2067], ["Ga", 0.5, 0.5, 0.2067], ["Ga", 0.6667, 0.8333, 0.2067], ["Ga", 0.5, 0.0, 0.2067], ["Ga", 0.6667, 0.3333, 0.2067], ["Ga", 0.8333, 0.6667, 0.2067], ["Ga", 0.8333, 0.1667, 0.2067], ["N", 0.1667, 0.6667, 0.2194], ["N", 0.3333, 1.0, 0.2194], ["N", 0.1667, 0.1667, 0.2194], ["N", 0.3333, 0.5, 0.2194], ["N", 0.5, 0.8333, 0.2194], ["N", 0.5, 0.3333, 0.2194], ["N", 0.6667, 0.6667, 0.2194], ["N", 0.8333, 1.0, 0.2194], ["N", 0.6667, 0.1667, 0.2194], ["N", 0.8333, 0.5, 0.2194], ["N", 0.0, 0.8333, 0.2194], ["N", 1.0, 0.3333, 0.2194], ["H", 0.3333, 1.0, 0.2397], ["H", 0.1667, 0.1667, 0.2397], ["H", 0.3333, 0.5, 0.2397], ["H", 0.5, 0.8333, 0.2397], ["H", 0.6667, 0.6667, 0.2397], ["H", 0.6667, 0.1667, 0.2397], ["H", 0.8333, 0.5, 0.2397], ["H", 0.0, 0.8333, 0.2397], ["H", 1.0, 0.3333, 0.2397], ["Mg", 0.7706, 0.38, 0.8388], ["O", 0.2772, 0.622, 0.8454], ["O", 0.3569, 0.6913, 0.7004], ["Mg", 0.6903, 0.4923, 0.9501], ["O", 0.6819, 0.7196, 0.697], ["O", 0.802, 0.0326, 0.7078], ["O", 0.0551, 0.6798, 0.7132], ["O", 0.6661, 0.8354, 0.5941], ["O", 0.1685, 0.1436, 0.6906], ["Sr", 0.8923, 0.1968, 0.6066], ["Sr", 0.0116, 0.7707, 0.8863], ["O", 0.7368, 0.4134, 0.7035], ["Sr", 0.9331, 0.4443, 0.6742], ["Mg", 0.8972, 0.8079, 0.7829], ["Sr", 0.5934, 0.4703, 0.6797], ["Mg", 0.3767, 0.8264, 0.8428], ["O", 0.9537, 0.4012, 0.8295], ["O", 0.1636, 0.8404, 0.5923], ["O", 0.4968, 0.4728, 0.8377], ["Mg", 0.9632, 0.2223, 0.8292], ["Mg", 0.4975, 0.6463, 0.7166], ["Sr", 0.1059, 0.8726, 0.7435], ["Sr", 0.3392, 0.8474, 0.6215], ["O", 0.6905, 0.2807, 0.8726], ["O", 0.4837, 0.4464, 0.7788], ["O", 0.2946, 0.1274, 0.9633], ["Sr", 0.9621, 0.1367, 0.6701], ["O", 0.1318, 0.8152, 0.9615], ["O", 0.326, 0.6558, 0.5944], ["O", 0.835, 0.6627, 0.9657], ["O", 0.9317, 0.9404, 0.7522], ["O", 0.5019, 0.5055, 0.5991], ["O", 0.1664, 0.3187, 0.5961], ["Mg", 0.7224, 0.1281, 0.8754], ["O", 0.4085, 0.2595, 0.6525], ["Sr", 0.1631, 0.5225, 0.7306], ["O", 0.7257, 0.7403, 0.8028], ["Sr", 0.1912, 0.5176, 0.9412], ["Sr", 0.7039, 0.1877, 0.7174], ["Mg", 0.251, 0.3466, 0.6837], ["Sr", 0.9929, 0.1827, 0.7382], ["O", 0.1688, 0.3878, 0.9006], ["O", 0.993, 0.0134, 0.5938], ["O", 0.1594, 0.3133, 0.9624], ["O", 0.8336, 0.6931, 0.5943], ["O", 0.8349, 0.5859, 0.8476], ["Sr", 0.4129, 0.0708, 0.8781], ["Mg", 0.248, 0.9623, 0.8198], ["O", 0.3852, 0.9888, 0.9201], ["Sr", 0.0535, 0.6613, 0.8201], ["Mg", 0.6861, 0.5271, 0.6112], ["O", 0.1633, 0.2773, 0.8357], ["Mg", 0.6963, 0.6527, 0.8373], ["O", 0.0319, 0.9635, 0.9124], ["Sr", 0.7925, 0.8051, 0.9343], ["O", 0.1362, 0.9187, 0.6433], ["O", 0.3694, 0.8911, 0.8064], ["Sr", 0.6795, 0.9312, 0.7856], ["Sr", 0.9992, 0.6504, 0.619], ["O", 0.2075, 0.8611, 0.8532], ["O", 0.6619, 0.7151, 0.8731], ["O", 0.9117, 0.1381, 0.794], ["Sr", 0.6497, 0.4651, 0.8837], ["Sr", 0.5762, 0.207, 0.6273], ["O", 0.2624, 0.4301, 0.6464], ["Sr", 0.071, 0.1542, 0.8822], ["Mg", 0.1245, 0.9779, 0.9477], ["O", 0.2944, 0.15, 0.7511], ["O", 0.6001, 0.7402, 0.7495], ["Sr", 0.4016, 0.5543, 0.8745], ["Mg", 0.8331, 0.858, 0.6103], ["Sr", 0.8398, 0.3079, 0.7829], ["Mg", 0.7673, 0.8584, 0.7271], ["Mg", 0.1886, 0.4853, 0.6127], ["O", 0.0126, 0.4639, 0.5964], ["O", 0.9173, 0.3854, 0.74], ["O", 0.3064, 0.9837, 0.697], ["O", 0.8578, 0.0904, 0.8574], ["O", 0.8419, 0.9142, 0.6468], ["O", 0.966, 0.9814, 0.9653], ["Sr", 0.3389, 0.3055, 0.9347], ["Mg", 0.7001, 0.9055, 0.8743], ["O", 0.1962, 0.3707, 0.7648], ["O", 0.6519, 0.3103, 0.962], ["O", 0.3516, 0.7333, 0.9625], ["O", 0.0854, 0.3578, 0.6957], ["O", 0.7156, 0.0141, 0.9737], ["Sr", 0.9133, 0.7808, 0.6716], ["Mg", 0.257, 0.0715, 0.6653], ["Sr", 0.4692, 0.1056, 0.7808], ["O", 0.6535, 0.1039, 0.7605], ["O", 0.3739, 0.2824, 0.8845], ["O", 0.5305, 0.028, 0.5965], ["Mg", 0.2285, 0.7772, 0.6906], ["O", 0.3269, 0.1681, 0.5974], ["Mg", 0.8693, 0.5333, 0.7312], ["O", 0.8075, 0.5915, 0.9174], ["Mg", 0.2719, 0.8162, 0.9373], ["O", 0.4615, 0.7416, 0.643], ["O", 0.6557, 0.3101, 0.8073], ["O", 0.3468, 0.1683, 0.8187], ["Mg", 0.3084, 0.1438, 0.7137], ["O", 0.9851, 0.4813, 0.9623], ["O", 0.7547, 0.0395, 0.9087], ["Mg", 0.3345, 0.2829, 0.8469], ["Mg", 0.5012, 0.6827, 0.61], ["Sr", 0.1303, 0.1357, 0.7912], ["O", 0.0854, 0.8803, 0.7961], ["Sr", 0.5978, 0.0893, 0.9408], ["Mg", 0.9739, 0.6327, 0.944], ["Sr", 0.0689, 0.494, 0.8753], ["O", 0.8422, 0.6428, 0.7597], ["Sr", 0.6435, 0.8829, 0.6702], ["O", 0.6915, 0.3701, 0.5952], ["Mg", 0.3064, 0.6091, 0.6639], ["Mg", 0.3339, 0.3286, 0.6192], ["Mg", 0.65, 0.6171, 0.7697], ["Sr", 0.933, 0.1551, 0.9445], ["Mg", 0.3542, 0.3584, 0.7503], ["O", 0.1585, 0.6549, 0.6561], ["Mg", 0.1522, 0.9979, 0.608], ["Mg", 0.5188, 0.363, 0.8088], ["O", 0.5479, 0.9455, 0.8636], ["Sr", 0.3109, 0.4968, 0.8062], ["O", 0.3978, 0.4309, 0.7129], ["O", 0.5205, 0.5035, 0.9587], ["O", 0.782, 0.5626, 0.6463], ["O", 0.1179, 0.6642, 0.9139], ["O", 0.8118, 0.2175, 0.6486]]}, "structure_after_r2scan": {"lattice_angstrom": [[9.567, 5.524, 0.0], [-9.567, 5.524, 0.0], [0.0, 0.0, 50.271]], "sites_fractional": [["Ga", 0.0053, 0.4982, 0.56], ["Ga", 0.1721, 0.834, 0.5568], ["Ga", 0.0051, 0.0022, 0.5575], ["Ga", 0.1725, 0.3284, 0.5591], ["Ga", 0.3339, 0.6639, 0.5579], ["Ga", 0.3385, 0.167, 0.5603], ["Ga", 0.5034, 0.4988, 0.5603], ["Ga", 0.6649, 0.8308, 0.5581], ["Ga", 0.5063, 0.003, 0.5608], ["Ga", 0.6742, 0.3398, 0.5595], ["Ga", 0.8393, 0.6733, 0.5581], ["Ga", 0.8366, 0.1649, 0.5462], ["N", 0.1676, 0.6632, 0.5453], ["N", 0.3419, 0.0039, 0.5458], ["N", 0.1731, 0.1657, 0.545], ["N", 0.338, 0.498, 0.5458], ["N", 0.5003, 0.835, 0.5457], ["N", 0.5046, 0.334, 0.5467], ["N", 0.6672, 0.6643, 0.5455], ["N", 0.8342, 0.9958, 0.5442], ["N", 0.6706, 0.1709, 0.5453], ["N", 0.8413, 0.5041, 0.5462], ["N", 0.0047, 0.8358, 0.5445], ["N", 0.0064, 0.3333, 0.545], ["Ga", 0.1669, 0.6664, 0.5067], ["Ga", 0.3346, 0.0014, 0.5072], ["Ga", 0.1684, 0.1668, 0.5068], ["Ga", 0.335, 0.5001, 0.5071], ["Ga", 0.4995, 0.8338, 0.5071], ["Ga", 0.4997, 0.3336, 0.5075], ["Ga", 0.666, 0.6651, 0.5069], ["Ga", 0.8333, 0.9952, 0.5051], ["Ga", 0.6624, 0.167, 0.5058], ["Ga", 0.8348, 0.501, 0.5073], ["Ga", 0.0005, 0.8331, 0.5063], ["Ga", 0.0054, 0.3381, 0.5056], ["N", 0.0, 0.5, 0.4937], ["N", 0.1667, 0.8333, 0.4937], ["N", 0.0, 0.0, 0.4937], ["N", 0.1667, 0.3333, 0.4937], ["N", 0.3333, 0.6667, 0.4937], ["N", 0.3333, 0.1667, 0.4937], ["N", 0.5, 0.5, 0.4937], ["N", 0.6667, 0.8333, 0.4937], ["N", 0.5, 0.0, 0.4937], ["N", 0.6667, 0.3333, 0.4937], ["N", 0.8333, 0.6667, 0.4937], ["N", 0.8333, 0.1667, 0.4937], ["Ga", 0.0, 0.5, 0.4548], ["Ga", 0.1667, 0.8333, 0.4548], ["Ga", 0.0, 0.0, 0.4548], ["Ga", 0.1667, 0.3333, 0.4548], ["Ga", 0.3333, 0.6667, 0.4548], ["Ga", 0.3333, 0.1667, 0.4548], ["Ga", 0.5, 0.5, 0.4548], ["Ga", 0.6667, 0.8333, 0.4548], ["Ga", 0.5, 0.0, 0.4548], ["Ga", 0.6667, 0.3333, 0.4548], ["Ga", 0.8333, 0.6667, 0.4548], ["Ga", 0.8333, 0.1667, 0.4548], ["N", 0.1667, 0.6667, 0.4421], ["N", 0.3333, 1.0, 0.4421], ["N", 0.1667, 0.1667, 0.4421], ["N", 0.3333, 0.5, 0.4421], ["N", 0.5, 0.8333, 0.4421], ["N", 0.5, 0.3333, 0.4421], ["N", 0.6667, 0.6667, 0.4421], ["N", 0.8333, 1.0, 0.4421], ["N", 0.6667, 0.1667, 0.4421], ["N", 0.8333, 0.5, 0.4421], ["N", 0.0, 0.8333, 0.4421], ["N", 1.0, 0.3333, 0.4421], ["Ga", 0.1667, 0.6667, 0.4031], ["Ga", 0.3333, 1.0, 0.4031], ["Ga", 0.1667, 0.1667, 0.4031], ["Ga", 0.3333, 0.5, 0.4031], ["Ga", 0.5, 0.8333, 0.4031], ["Ga", 0.5, 0.3333, 0.4031], ["Ga", 0.6667, 0.6667, 0.4031], ["Ga", 0.8333, 1.0, 0.4031], ["Ga", 0.6667, 0.1667, 0.4031], ["Ga", 0.8333, 0.5, 0.4031], ["Ga", 0.0, 0.8333, 0.4031], ["Ga", 1.0, 0.3333, 0.4031], ["N", 0.0, 0.5, 0.3904], ["N", 0.1667, 0.8333, 0.3904], ["N", 0.0, 0.0, 0.3904], ["N", 0.1667, 0.3333, 0.3904], ["N", 0.3333, 0.6667, 0.3904], ["N", 0.3333, 0.1667, 0.3904], ["N", 0.5, 0.5, 0.3904], ["N", 0.6667, 0.8333, 0.3904], ["N", 0.5, 0.0, 0.3904], ["N", 0.6667, 0.3333, 0.3904], ["N", 0.8333, 0.6667, 0.3904], ["N", 0.8333, 0.1667, 0.3904], ["Ga", 0.0, 0.5, 0.3515], ["Ga", 0.1667, 0.8333, 0.3515], ["Ga", 0.0, 0.0, 0.3515], ["Ga", 0.1667, 0.3333, 0.3515], ["Ga", 0.3333, 0.6667, 0.3515], ["Ga", 0.3333, 0.1667, 0.3515], ["Ga", 0.5, 0.5, 0.3515], ["Ga", 0.6667, 0.8333, 0.3515], ["Ga", 0.5, 0.0, 0.3515], ["Ga", 0.6667, 0.3333, 0.3515], ["Ga", 0.8333, 0.6667, 0.3515], ["Ga", 0.8333, 0.1667, 0.3515], ["N", 0.1667, 0.6667, 0.3387], ["N", 0.3333, 1.0, 0.3387], ["N", 0.1667, 0.1667, 0.3387], ["N", 0.3333, 0.5, 0.3387], ["N", 0.5, 0.8333, 0.3387], ["N", 0.5, 0.3333, 0.3387], ["N", 0.6667, 0.6667, 0.3387], ["N", 0.8333, 1.0, 0.3387], ["N", 0.6667, 0.1667, 0.3387], ["N", 0.8333, 0.5, 0.3387], ["N", 0.0, 0.8333, 0.3387], ["N", 1.0, 0.3333, 0.3387], ["H", 0.3333, 1.0, 0.3185], ["H", 0.1667, 0.1667, 0.3185], ["H", 0.3333, 0.5, 0.3185], ["H", 0.5, 0.8333, 0.3185], ["H", 0.6667, 0.6667, 0.3185], ["H", 0.6667, 0.1667, 0.3185], ["H", 0.8333, 0.5, 0.3185], ["H", 0.0, 0.8333, 0.3185], ["H", 1.0, 0.3333, 0.3185], ["Ga", 0.9924, 0.4904, 0.9981], ["Ga", 0.1604, 0.8233, 0.9984], ["Ga", 0.0001, 0.9956, 0.001], ["Ga", 0.166, 0.3266, 0.9982], ["Ga", 0.3339, 0.6717, 0.9971], ["Ga", 0.3289, 0.1617, 0.9986], ["Ga", 0.5029, 0.5035, 0.996], ["Ga", 0.6749, 0.8542, 0.001], ["Ga", 0.4975, 0.9971, 0.0073], ["Ga", 0.662, 0.329, 0.9986], ["Ga", 0.8359, 0.6691, 0.001], ["Ga", 0.8198, 0.1484, 0.0031], ["N", 0.163, 0.6594, 0.0118], ["N", 0.3282, 0.9932, 0.0125], ["N", 0.1664, 0.1641, 0.0131], ["N", 0.3337, 0.5015, 0.0099], ["N", 0.4998, 0.8315, 0.0135], ["N", 0.4964, 0.333, 0.0114], ["N", 0.6657, 0.6749, 0.0107], ["N", 0.8411, 0.9985, 0.0165], ["N", 0.6627, 0.1664, 0.0142], ["N", 0.8288, 0.4951, 0.0127], ["N", 0.0032, 0.8318, 0.0137], ["N", 0.9932, 0.3224, 0.0112], ["Ga", 0.166, 0.6656, 0.0506], ["Ga", 0.3299, 0.9992, 0.0519], ["Ga", 0.1664, 0.1668, 0.0513], ["Ga", 0.3339, 0.5003, 0.0498], ["Ga", 0.4995, 0.8305, 0.0525], ["Ga", 0.4994, 0.3338, 0.0504], ["Ga", 0.666, 0.6672, 0.0505], ["Ga", 0.8348, 0.9994, 0.0536], ["Ga", 0.6676, 0.1692, 0.053], ["Ga", 0.8332, 0.4992, 0.0511], ["Ga", 0.0006, 0.8333, 0.0518], ["Ga", 0.0004, 0.3328, 0.0507], ["N", 0.0, 0.5, 0.0644], ["N", 0.1667, 0.8333, 0.0644], ["N", 0.0, 0.0, 0.0644], ["N", 0.1667, 0.3333, 0.0644], ["N", 0.3333, 0.6667, 0.0644], ["N", 0.3333, 0.1667, 0.0644], ["N", 0.5, 0.5, 0.0644], ["N", 0.6667, 0.8333, 0.0644], ["N", 0.5, 0.0, 0.0644], ["N", 0.6667, 0.3333, 0.0644], ["N", 0.8333, 0.6667, 0.0644], ["N", 0.8333, 0.1667, 0.0644], ["Ga", 0.0, 0.5, 0.1033], ["Ga", 0.1667, 0.8333, 0.1033], ["Ga", 0.0, 0.0, 0.1033], ["Ga", 0.1667, 0.3333, 0.1033], ["Ga", 0.3333, 0.6667, 0.1033], ["Ga", 0.3333, 0.1667, 0.1033], ["Ga", 0.5, 0.5, 0.1033], ["Ga", 0.6667, 0.8333, 0.1033], ["Ga", 0.5, 0.0, 0.1033], ["Ga", 0.6667, 0.3333, 0.1033], ["Ga", 0.8333, 0.6667, 0.1033], ["Ga", 0.8333, 0.1667, 0.1033], ["N", 0.1667, 0.6667, 0.1161], ["N", 0.3333, 1.0, 0.1161], ["N", 0.1667, 0.1667, 0.1161], ["N", 0.3333, 0.5, 0.1161], ["N", 0.5, 0.8333, 0.1161], ["N", 0.5, 0.3333, 0.1161], ["N", 0.6667, 0.6667, 0.1161], ["N", 0.8333, 1.0, 0.1161], ["N", 0.6667, 0.1667, 0.1161], ["N", 0.8333, 0.5, 0.1161], ["N", 0.0, 0.8333, 0.1161], ["N", 1.0, 0.3333, 0.1161], ["Ga", 0.1667, 0.6667, 0.155], ["Ga", 0.3333, 1.0, 0.155], ["Ga", 0.1667, 0.1667, 0.155], ["Ga", 0.3333, 0.5, 0.155], ["Ga", 0.5, 0.8333, 0.155], ["Ga", 0.5, 0.3333, 0.155], ["Ga", 0.6667, 0.6667, 0.155], ["Ga", 0.8333, 1.0, 0.155], ["Ga", 0.6667, 0.1667, 0.155], ["Ga", 0.8333, 0.5, 0.155], ["Ga", 0.0, 0.8333, 0.155], ["Ga", 1.0, 0.3333, 0.155], ["N", 0.0, 0.5, 0.1677], ["N", 0.1667, 0.8333, 0.1677], ["N", 0.0, 0.0, 0.1677], ["N", 0.1667, 0.3333, 0.1677], ["N", 0.3333, 0.6667, 0.1677], ["N", 0.3333, 0.1667, 0.1677], ["N", 0.5, 0.5, 0.1677], ["N", 0.6667, 0.8333, 0.1677], ["N", 0.5, 0.0, 0.1677], ["N", 0.6667, 0.3333, 0.1677], ["N", 0.8333, 0.6667, 0.1677], ["N", 0.8333, 0.1667, 0.1677], ["Ga", 0.0, 0.5, 0.2067], ["Ga", 0.1667, 0.8333, 0.2067], ["Ga", 0.0, 0.0, 0.2067], ["Ga", 0.1667, 0.3333, 0.2067], ["Ga", 0.3333, 0.6667, 0.2067], ["Ga", 0.3333, 0.1667, 0.2067], ["Ga", 0.5, 0.5, 0.2067], ["Ga", 0.6667, 0.8333, 0.2067], ["Ga", 0.5, 0.0, 0.2067], ["Ga", 0.6667, 0.3333, 0.2067], ["Ga", 0.8333, 0.6667, 0.2067], ["Ga", 0.8333, 0.1667, 0.2067], ["N", 0.1667, 0.6667, 0.2194], ["N", 0.3333, 1.0, 0.2194], ["N", 0.1667, 0.1667, 0.2194], ["N", 0.3333, 0.5, 0.2194], ["N", 0.5, 0.8333, 0.2194], ["N", 0.5, 0.3333, 0.2194], ["N", 0.6667, 0.6667, 0.2194], ["N", 0.8333, 1.0, 0.2194], ["N", 0.6667, 0.1667, 0.2194], ["N", 0.8333, 0.5, 0.2194], ["N", 0.0, 0.8333, 0.2194], ["N", 1.0, 0.3333, 0.2194], ["H", 0.3333, 1.0, 0.2397], ["H", 0.1667, 0.1667, 0.2397], ["H", 0.3333, 0.5, 0.2397], ["H", 0.5, 0.8333, 0.2397], ["H", 0.6667, 0.6667, 0.2397], ["H", 0.6667, 0.1667, 0.2397], ["H", 0.8333, 0.5, 0.2397], ["H", 0.0, 0.8333, 0.2397], ["H", 1.0, 0.3333, 0.2397], ["Mg", 0.7956, 0.3509, 0.8388], ["O", 0.3314, 0.6116, 0.8439], ["O", 0.3727, 0.6846, 0.7004], ["Mg", 0.6992, 0.4908, 0.9506], ["O", 0.6898, 0.7107, 0.6975], ["O", 0.823, 0.0244, 0.7054], ["O", 0.0704, 0.6545, 0.7135], ["O", 0.6652, 0.8284, 0.594], ["O", 0.1713, 0.1242, 0.693], ["Sr", 0.8318, 0.214, 0.6058], ["Sr", 0.0296, 0.7619, 0.8838], ["O", 0.751, 0.3975, 0.7051], ["Sr", 0.9456, 0.4413, 0.6749], ["Mg", 0.9195, 0.877, 0.7866], ["Sr", 0.6095, 0.4612, 0.6822], ["Mg", 0.4032, 0.811, 0.841], ["O", 0.971, 0.3563, 0.8296], ["O", 0.1793, 0.8413, 0.5926], ["O", 0.5246, 0.4566, 0.838], ["Mg", 0.986, 0.1793, 0.8302], ["Mg", 0.5096, 0.6367, 0.7173], ["Sr", 0.0999, 0.8313, 0.7466], ["Sr", 0.3536, 0.8379, 0.6218], ["O", 0.7014, 0.2528, 0.8716], ["O", 0.515, 0.4342, 0.778], ["O", 0.2989, 0.1233, 0.9635], ["Sr", 0.9716, 0.1364, 0.6646], ["O", 0.1405, 0.8116, 0.9617], ["O", 0.3312, 0.6491, 0.5944], ["O", 0.8436, 0.6624, 0.9654], ["O", 0.9497, 0.9219, 0.7476], ["O", 0.5103, 0.4973, 0.5989], ["O", 0.1743, 0.3206, 0.5949], ["Mg", 0.7479, 0.1107, 0.8756], ["O", 0.3925, 0.2562, 0.6545], ["Sr", 0.1806, 0.4996, 0.7298], ["O", 0.7607, 0.7194, 0.8039], ["Sr", 0.1908, 0.5093, 0.9388], ["Sr", 0.7296, 0.174, 0.7183], ["Mg", 0.2717, 0.3292, 0.6809], ["Sr", 0.0387, 0.1614, 0.7306], ["O", 0.1981, 0.3957, 0.8979], ["O", 0.9996, 0.0044, 0.5935], ["O", 0.1656, 0.31, 0.9617], ["O", 0.8385, 0.6883, 0.5946], ["O", 0.846, 0.5572, 0.8479], ["Sr", 0.4344, 0.0503, 0.8767], ["Mg", 0.2694, 0.9334, 0.818], ["O", 0.401, 0.9802, 0.9197], ["Sr", 0.9586, 0.6206, 0.8054], ["Mg", 0.6966, 0.5209, 0.6116], ["O", 0.1929, 0.2557, 0.8347], ["Mg", 0.7145, 0.636, 0.8392], ["O", 0.0469, 0.952, 0.9119], ["Sr", 0.8043, 0.7982, 0.9313], ["O", 0.129, 0.9133, 0.6426], ["O", 0.4135, 0.8874, 0.8039], ["Sr", 0.6366, 0.8854, 0.7883], ["Sr", 0.0117, 0.6606, 0.6208], ["O", 0.2403, 0.8436, 0.8525], ["O", 0.6919, 0.7019, 0.8747], ["O", 0.9296, 0.064, 0.797], ["Sr", 0.6701, 0.4405, 0.8841], ["Sr", 0.5376, 0.1973, 0.6263], ["O", 0.2637, 0.4214, 0.6448], ["Sr", 0.1093, 0.1555, 0.8833], ["Mg", 0.1306, 0.9721, 0.9479], ["O", 0.3274, 0.1435, 0.7502], ["O", 0.6166, 0.7248, 0.7511], ["Sr", 0.432, 0.5397, 0.8763], ["Mg", 0.8355, 0.857, 0.6101], ["Sr", 0.8767, 0.2597, 0.7831], ["Mg", 0.7762, 0.8538, 0.7273], ["Mg", 0.1847, 0.479, 0.6125], ["O", 0.0127, 0.4689, 0.5965], ["O", 0.9373, 0.3614, 0.7409], ["O", 0.3214, 0.9693, 0.6924], ["O", 0.8879, 0.0686, 0.8604], ["O", 0.8386, 0.903, 0.6469], ["O", 0.9705, 0.9758, 0.965], ["Sr", 0.3538, 0.3037, 0.9354], ["Mg", 0.7241, 0.8892, 0.8742], ["O", 0.2166, 0.3501, 0.7642], ["O", 0.6517, 0.3058, 0.9623], ["O", 0.3539, 0.7197, 0.9618], ["O", 0.1041, 0.3483, 0.6928], ["O", 0.7209, 0.0178, 0.9738], ["Sr", 0.9134, 0.7809, 0.6731], ["Mg", 0.2527, 0.0575, 0.6655], ["Sr", 0.503, 0.1107, 0.7792], ["O", 0.6752, 0.0751, 0.7612], ["O", 0.3934, 0.268, 0.8847], ["O", 0.5409, 0.0323, 0.5966], ["Mg", 0.2411, 0.7624, 0.6908], ["O", 0.3339, 0.1672, 0.5976], ["Mg", 0.8881, 0.5076, 0.7326], ["O", 0.8158, 0.5805, 0.9177], ["Mg", 0.2802, 0.811, 0.9372], ["O", 0.4693, 0.7291, 0.6432], ["O", 0.7091, 0.3218, 0.8038], ["O", 0.3863, 0.1534, 0.8185], ["Mg", 0.3138, 0.1097, 0.7137], ["O", 0.9877, 0.4759, 0.962], ["O", 0.7607, 0.0192, 0.9096], ["Mg", 0.3658, 0.2663, 0.8465], ["Mg", 0.5052, 0.6703, 0.6101], ["Sr", 0.1852, 0.1409, 0.7909], ["O", 0.1015, 0.8793, 0.7955], ["Sr", 0.6114, 0.0908, 0.9398], ["Mg", 0.9824, 0.63, 0.9434], ["Sr", 0.1139, 0.511, 0.8676], ["O", 0.874, 0.6197, 0.7612], ["Sr", 0.645, 0.8746, 0.6714], ["O", 0.6959, 0.3552, 0.596], ["Mg", 0.3136, 0.5949, 0.6641], ["Mg", 0.33, 0.3283, 0.6179], ["Mg", 0.6883, 0.6096, 0.7697], ["Sr", 0.9362, 0.145, 0.9446], ["Mg", 0.3845, 0.3519, 0.749], ["O", 0.1708, 0.6486, 0.6555], ["Mg", 0.1577, 0.9938, 0.6074], ["Mg", 0.5599, 0.3598, 0.8086], ["O", 0.5774, 0.9301, 0.8611], ["Sr", 0.3356, 0.4792, 0.8068], ["O", 0.4088, 0.4268, 0.7121], ["O", 0.5284, 0.502, 0.9591], ["O", 0.7879, 0.5554, 0.6471], ["O", 0.1278, 0.6629, 0.9134], ["O", 0.8072, 0.2129, 0.6505]]}, "definitions": "The barrier for holes is the channel's valence edge less the insulator's, and that for electrons is the insulator's conduction edge less the channel's. By our own rule, the glass's valence edge passes over one filled level for every 20 anions, which in oxides usually puts it 0.2 to 0.7 eV under the highest, and with nitrogen can put it further. Its conduction edge passes over up to as many empty levels that are spread over fewer than ten atoms.", "run_times": ["r²SCAN and HSE06 on the channel's crystal (4 atoms): 11 s on 16 vCPUs (Intel Xeon).", "melt, quench and vibrations of the glass with PET-MAD, 6 runs (116 atoms): 2,060 to 2,735 s each on 4 vCPUs (AMD EPYC).", "r²SCAN relaxation of the glass in the DFT code, 6 runs (116 atoms): 131 to 851 s each on 16 vCPUs (AMD EPYC).", "levels of the glass in the DFT code, once with HSE06 and twice with dielectric-dependent PBE0, 6 runs (116 atoms): 345 to 571 s each on 16 vCPUs (AMD EPYC, Intel Xeon).", "melt and quench of the insulator on the channel with PET-MAD, 10 runs (297 atoms): 733 to 1,614 s each on 16 vCPUs (AMD EPYC, Intel Xeon).", "r²SCAN relaxation of the stack in the DFT code, 10 runs (387 atoms): 489 to 1,126 s each on 16 vCPUs (AMD EPYC, Intel Xeon)."]}